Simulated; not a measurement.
{"formula": "CaAgRhF6", "space_group": "P4_2nm", "property": "Raman spectrum", "method": {"name": "harmonic modes at Γ, from force constants, Born charges and Raman tensors by perturbation theory in r²SCAN, with Placzek's formula for a powder's areas at 532 nm and 300 K, off resonance", "program": "The DFT code, with our own scripts for the modes, their symmetries and their areas", "known_error": "In our tests on 40 insulators, half of 110 measured Raman lines were met within 1.4%, and nine in ten within 7%; the line of largest area was the one that is measured strongest in 8 of 10 crystals (whose spectra we took from memory), and no efficiency was set against a measured one."}, "notes": ["Strongest means of largest area. Widths aren't calculated, and a narrow line may stand taller.", "A mode whose frequency is imaginary or zero has no Raman strength.", "Only a few kinds of bond are examined in naming a mode's motion, so it may also stretch others.", "A negative frequency is an imaginary one.", "Stability away from Γ wasn't calculated.", "The remaining notes are on the crystal's structure and ground state.", "r²SCAN puts Cu's and Ag's filled d levels too high, so such a compound's gap is typically 1 to 2 eV too narrow, and can close."], "caution": "Some of these results are doubtful; see the notes after them.", "structure": {"cell": {"a": 5.111, "c": 10.268}, "sites": [["Ag", "2a", 0, 0, 0], ["Ca", "2a", 0, 0, 0.3274], ["Rh", "2a", 0, 0, 0.664], ["F", "4c", 0.1767, 0.1767, 0.5151], ["F", "4c", 0.1895, 0.1895, 0.805], ["F", "4c", 0.2251, 0.2251, 0.1721]], "relaxed_in": "r²SCAN", "starting_structure": "a calculated one from the Alexandria database"}, "values": {"lines_allowed_by_symmetry": 34, "strongest_line_cm-1": 528, "strongest_line_percent_of_area": 40, "strongest_line_efficiency_1e-9_per_cm_per_sr": 880, "total_efficiency_1e-9_per_cm_per_sr": 2200, "lines": [{"frequency_cm-1": -18, "symmetry": "B1", "area_percent_of_strongest": null, "kinetic_energy_and_motion": "F 100%; turns RhF₆ groups"}, {"frequency_cm-1": 25, "symmetry": "E", "area_percent_of_strongest": null, "kinetic_energy_and_motion": "Ag 69%, F 22%"}, {"frequency_cm-1": 58, "symmetry": "E", "area_percent_of_strongest": 1, "kinetic_energy_and_motion": "F 43%, Rh 39%; shifts RhF₆ groups"}, {"frequency_cm-1": 95, "symmetry": "B2", "area_percent_of_strongest": 3, "kinetic_energy_and_motion": "Ag 82%"}, {"frequency_cm-1": 102, "symmetry": "E", "area_percent_of_strongest": "<1", "kinetic_energy_and_motion": "Ag 47%, F 40%"}, {"frequency_cm-1": 114, "symmetry": "E", "area_percent_of_strongest": "<1", "kinetic_energy_and_motion": "F 67%, Ag 23%"}, {"frequency_cm-1": 133, "symmetry": "A1", "area_percent_of_strongest": "<1", "kinetic_energy_and_motion": "Ag 67%"}, {"frequency_cm-1": 149, "symmetry": "B2", "area_percent_of_strongest": "<1", "kinetic_energy_and_motion": "Rh 57%, F 34%; shifts RhF₆ groups"}, {"frequency_cm-1": 163, "symmetry": "E", "area_percent_of_strongest": "<1", "kinetic_energy_and_motion": "F 44%, Ca 42%"}, {"frequency_cm-1": 177, "symmetry": "B1", "area_percent_of_strongest": 1, "kinetic_energy_and_motion": "F 100%; bends RhF₆ groups"}, {"frequency_cm-1": 193, "symmetry": "E", "area_percent_of_strongest": 5, "kinetic_energy_and_motion": "F 66%, Ca 25%"}, {"frequency_cm-1": 200, "symmetry": "B2", "area_percent_of_strongest": "<1", "kinetic_energy_and_motion": "Ca 57%, F 39%"}, {"frequency_cm-1": 212, "symmetry": "B1", "area_percent_of_strongest": "<1", "kinetic_energy_and_motion": "F 100%; bends RhF₆ groups"}, {"frequency_cm-1": 221, "symmetry": "E", "area_percent_of_strongest": 3, "kinetic_energy_and_motion": "F 79%; bends RhF₆ groups"}, {"frequency_cm-1": 229, "symmetry": "A1", "area_percent_of_strongest": 1, "kinetic_energy_and_motion": "Ca 55%, F 32%"}, {"frequency_cm-1": 236, "symmetry": "E", "area_percent_of_strongest": 6, "kinetic_energy_and_motion": "F 77%; bends RhF₆ groups"}, {"frequency_cm-1": 253, "symmetry": "E", "area_percent_of_strongest": 5, "kinetic_energy_and_motion": "F 64%, Rh 23%; bends RhF₆ groups"}, {"frequency_cm-1": 275, "symmetry": "E", "area_percent_of_strongest": "<1", "kinetic_energy_and_motion": "F 48%, Ca 42%"}, {"frequency_cm-1": 287, "symmetry": "E", "area_percent_of_strongest": 12, "kinetic_energy_and_motion": "F 80%, Ca 17%; bends RhF₆ groups"}, {"frequency_cm-1": 289, "symmetry": "A1", "area_percent_of_strongest": 13, "kinetic_energy_and_motion": "F 93%; bends RhF₆ groups"}, {"frequency_cm-1": 292, "symmetry": "A1", "area_percent_of_strongest": 18, "kinetic_energy_and_motion": "F 75%, Ca 20%; bends RhF₆ groups"}, {"frequency_cm-1": 293, "symmetry": "B2", "area_percent_of_strongest": 7, "kinetic_energy_and_motion": "F 89%; bends RhF₆ groups"}, {"frequency_cm-1": 316, "symmetry": "B2", "area_percent_of_strongest": "<1", "kinetic_energy_and_motion": "F 88%; bends RhF₆ groups"}, {"frequency_cm-1": 358, "symmetry": "A1", "area_percent_of_strongest": 17, "kinetic_energy_and_motion": "F 86%; bends RhF₆ groups"}, {"frequency_cm-1": 375, "symmetry": "B2", "area_percent_of_strongest": 9, "kinetic_energy_and_motion": "F 74%, Ca 23%; bends RhF₆ groups"}, {"frequency_cm-1": 481, "symmetry": "E", "area_percent_of_strongest": 4, "kinetic_energy_and_motion": "F 79%, Rh 21%; stretches Rh–F antisymmetrically"}, {"frequency_cm-1": 483, "symmetry": "E", "area_percent_of_strongest": 7, "kinetic_energy_and_motion": "F 88%; stretches Rh–F antisymmetrically"}, {"frequency_cm-1": 483, "symmetry": "A1", "area_percent_of_strongest": 8, "kinetic_energy_and_motion": "F 76%, Rh 23%; stretches Rh–F antisymmetrically"}, {"frequency_cm-1": 489, "symmetry": "E", "area_percent_of_strongest": 1, "kinetic_energy_and_motion": "F 72%, Rh 27%; stretches Rh–F antisymmetrically"}, {"frequency_cm-1": 490, "symmetry": "A1", "area_percent_of_strongest": 2, "kinetic_energy_and_motion": "F 93%; stretches Rh–F antisymmetrically"}, {"frequency_cm-1": 490, "symmetry": "B2", "area_percent_of_strongest": 19, "kinetic_energy_and_motion": "F 100%; stretches Rh–F antisymmetrically"}, {"frequency_cm-1": 522, "symmetry": "B2", "area_percent_of_strongest": "<1", "kinetic_energy_and_motion": "F 90%; stretches Rh–F"}, {"frequency_cm-1": 528, "symmetry": "A1", "area_percent_of_strongest": 100, "kinetic_energy_and_motion": "F 99%; stretches Rh–F symmetrically"}, {"frequency_cm-1": 553, "symmetry": "B2", "area_percent_of_strongest": "<1", "kinetic_energy_and_motion": "F 77%, Rh 20%; stretches Rh–F"}], "optical_modes_by_where_symmetry_allows_them": {"Raman": "3B1 + 9B2", "Raman and infrared": "8A1 + 14E", "neither Raman nor infrared": "3A2"}, "mean_electronic_permittivity": 2.87}, "ground_state": {"method": "r²SCAN", "program": "dft", "energy_above_hull_meV_per_atom": 38, "magnetic_order": "none"}, "notes_on_the_results": {"notes": ["Its lines under 50 cm⁻¹ aren't counted among the strongest, in the shares or in the efficiencies. They lie close to the laser's own line, and their areas go nearly as the inverse square of an unsure frequency. As calculated, and in percent of the strongest line above 50 cm⁻¹, the area is 2 at 25 cm⁻¹.", "In the vibration at 528 cm⁻¹, with the largest move of an atom taken as 0.1 Å, the first-order changes of length include +0.05 to +0.10 Å for Rh–F (1.99 Å long), −0.09 to −0.01 Å for Ca–F (2.26 to 2.31 Å long, and changing most at 2.28) and −0.06 to 0.00 Å for Ag–F (2.34 to 2.43 Å long, and changing most at 2.40).", "For the three strongest lines above 50 cm⁻¹, the sites with at least 15% of the kinetic energy are: F3 (57%), F2 (27%) and F1 (16%) in the A1 line at 528 cm⁻¹; F3 (43%), F1 (29%) and F2 (28%) in the B2 line at 490 cm⁻¹; F2 (57%) and Ca (20%) in the A1 line at 292 cm⁻¹. An element's sites are numbered in the structure's order.", "With a least direct gap of only 2.16 eV in r²SCAN, the Raman strengths are rough, and in our test a gap of 1.2 eV gave ZnO the wrong strongest line. They grow fast as a gap narrows, so any error in the gap shows in them, and a laser of 2.33 eV that is near the real gap, or above it, gives other strengths, by resonance.", "The lowest frequency is too near zero to tell whether the crystal would distort, since for such a vibration a real one under 29 cm⁻¹ can't be told from an imaginary one.", "Polar modes are given at their transverse frequencies, with only the Raman area that is scattered within about 15 cm⁻¹ of those. Their longitudinal and oblique waves scatter at other frequencies, up to 561 cm⁻¹, and are left out of the lines, the total and the shares."]}, "run_times": {"this_property": ["r²SCAN DFPT Γ-point phonons, permittivity and Born charges with their ground state (18 atoms, 64 k-points, further k-points of its own for the field's response): 53 s on 16 vCPUs (AMD EPYC).", "r²SCAN DFPT Raman tensors and χ⁽²⁾ with their ground state (18 atoms, 75 k-points, further k-points of its own for the field's response): 2.6 min on 16 vCPUs (Intel Xeon).", "Together these used 57 vCPU-minutes."]}}